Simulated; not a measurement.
{"formula": "LiAcCl4", "space_group": "I4_1/a", "property": "electric field gradients and quadrupole couplings", "method": {"name": "r²SCAN+rVV10", "program": "dft", "known_error": "In our tests on 74 crystals, 83 quadrupole couplings of various elements lay typically 10% from the measured ones, and within 25% four times in five, though small ones can be far off."}, "notes": ["The gradients are for atoms at rest. Vzz is the tensor's principal value of largest size. A coupling is the size of eQVzz/h, for the isotope's tabulated quadrupole moment Q (Stone, IAEA, INDC(NDS)-0833, 2021).", "We haven't compared a gradient at Ac with measurement, so the known error doesn't cover it.", "The values leave out spin–orbit coupling.", "The remaining notes are on the crystal's structure and ground state.", "The gap of a halide in r²SCAN+rVV10 is typically 25 to 35% too narrow, by our tests."], "values": {"sites": {"Li": {"Vzz_1e21_V_per_m2": 0.058, "asymmetry": 0.0, "isotope": "7Li", "quadrupole_coupling_size_MHz": 0.057, "highest_NQR_line_MHz": 0.028}, "Ac": {"Vzz_1e21_V_per_m2": -7.13, "asymmetry": 0.0}, "Cl": {"Vzz_1e21_V_per_m2": -4.65, "asymmetry": 0.03, "Vzz_axis": "at 78° to its shortest bond (to Li)", "isotope": "35Cl", "quadrupole_coupling_size_MHz": 9.18, "highest_NQR_line_MHz": 4.59}}}, "structure": {"origin_choice": 2, "cell": {"a": 6.648, "c": 14.054}, "sites": [["Li", "4a", 0, 0.25, 0.125], ["Ac", "4b", 0, 0.25, 0.625], ["Cl", "16f", 0.1611, 0.0185, 0.7932]], "relaxed_in": "r²SCAN+rVV10", "starting_structure": "a guess, made by putting other elements into another crystal's structure, and relaxing or resizing it with learned potentials"}, "ground_state": {"method": "r²SCAN+rVV10", "program": "dft", "energy_above_hull_meV_per_atom": 30, "magnetic_order": "none"}, "notes_on_the_results": {"notes": ["Among the atoms of Cl, Vzz lies along 4 different directions.", "By Löwdin's projections, Cl's p orbital along the axis of Vzz holds 1.88 electrons, and the two across it 1.80 each on average. These counts move charge from anions to cations, so they compare only between sites with like neighbours, and to about 0.03 electron. In our tests an imbalance of under 0.2 electron followed the gradient poorly."]}, "run_times": {"this_property": ["r²SCAN+rVV10 single point with electric field gradients (12 atoms, 128 k-points): 44 s on 4 vCPUs (Intel Xeon).", "r²SCAN+rVV10 single point (12 atoms, 128 k-points): 61 s on 4 vCPUs (Intel Xeon).", "Together these used 7.0 vCPU-minutes."]}}